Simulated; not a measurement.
{"formula": "Zr4MnN2", "space_group": "Cmcm", "property": "electric field gradients and quadrupole couplings", "method": {"name": "r²SCAN", "program": "dft", "known_error": "In our tests on 74 crystals, none a known magnet or with a U, 83 quadrupole couplings lay typically 10% from the measured ones, but small ones can be far off, and in four salts with nearly degenerate d orbitals Fe's Mössbauer splittings were mostly 1.6 to 3 times too large."}, "notes": ["The gradients are for atoms at rest. Vzz is the tensor's principal value of largest size. A coupling is the size of eQVzz/h, for the isotope's tabulated quadrupole moment Q (Stone, IAEA, INDC(NDS)-0833, 2021). A site's number counts its element's sites in the structure's order.", "The gradients are those of the magnetic state, whose order, uneven filling of the orbitals or slight distortion can give a site a gradient or an asymmetry that the structure's symmetry forbids. Where it makes a site's atoms differ, the largest is given. An NQR line leaves out the hyperfine field of that order, which would split it.", "The remaining notes are on the crystal's structure and ground state.", "r²SCAN can give a metal moments that are too large, or that the real one lacks, and can choose the wrong order."], "caution": "Some of these results are doubtful; see the notes after them.", "values": {"sites": {"Zr1": {"Vzz_1e21_V_per_m2": 1.73, "asymmetry": 0.6, "isotope": "91Zr", "quadrupole_coupling_size_MHz": 7.38, "highest_NQR_line_MHz": 2.09}, "Zr2": {"Vzz_1e21_V_per_m2": 5.9, "asymmetry": 0.67, "isotope": "91Zr", "quadrupole_coupling_size_MHz": 25.1, "highest_NQR_line_MHz": 7.01}, "Zr3": {"Vzz_1e21_V_per_m2": -2.08, "asymmetry": 0.85, "isotope": "91Zr", "quadrupole_coupling_size_MHz": 8.85, "highest_NQR_line_MHz": 2.4}, "Mn": {"Vzz_1e21_V_per_m2": 2.27, "asymmetry": 0.2, "Vzz_axis": "along a", "isotope": "55Mn", "quadrupole_coupling_size_MHz": 18.1, "highest_NQR_line_MHz": 5.4}, "N": {"Vzz_1e21_V_per_m2": 0.54, "asymmetry": 0.78, "isotope": "14N", "quadrupole_coupling_size_MHz": 0.266, "highest_NQR_line_MHz": 0.251}}}, "structure": {"cell": {"a": 3.319, "b": 11.178, "c": 11.697}, "sites": [["Zr", "4a", 0, 0, 0], ["Zr", "4c", 0, 0.4253, 0.25], ["Zr", "8f", 0, 0.2652, 0.6091], ["Mn", "4c", 0, 0.1078, 0.25], ["N", "8f", 0, 0.3659, 0.0586]], "relaxed_in": "r²SCAN", "starting_structure": "a calculated one from the Alexandria database"}, "ground_state": {"method": "r²SCAN", "program": "dft", "energy_above_hull_meV_per_atom": 61, "magnetic_order": "antiferromagnetic"}, "notes_on_the_results": {"notes": ["By Löwdin's projections, Mn's d orbitals hold 5.66 electrons, and dxy + dx²−y² − (dxz + dyz)/2 − dz² is −0.10, with z along the axis of Vzz. These counts move charge from anions to cations, so they compare only between sites with like neighbours, and to about 0.03 electron. A positive imbalance makes Vzz more positive, but uneven p orbitals, which aren't counted, often outweigh it.", "At Zr1, Zr2, Zr3 and N, a coarser mesh of k-points may change the gradient by up to a quarter, or by 0.04 × 10²¹ V/m² where it is small.", "Where the asymmetry is near 1, Vzz's sign and axis say little."]}, "run_times": {"this_property": ["r²SCAN single point with electric field gradients, 2 runs (14 atoms, spin-polarised): 73 s (450 k-points) and 1.7 min (882 k-points) on 16 vCPUs (AMD EPYC).", "r²SCAN single point (14 atoms, 450 k-points, spin-polarised): 97 s on 16 vCPUs (AMD EPYC).", "Together these used 72 vCPU-minutes."]}}